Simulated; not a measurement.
{"formula": "Hf3Zn3Al", "space_group": "Imm2", "property": "electric field gradients and quadrupole couplings", "method": {"name": "r²SCAN", "program": "dft", "known_error": "In our tests on 74 crystals, 83 quadrupole couplings of various elements lay typically 10% from the measured ones, and within 25% four times in five, though small ones can be far off."}, "notes": ["The gradients are for atoms at rest. Vzz is the tensor's principal value of largest size. A coupling is the size of eQVzz/h, for the isotope's tabulated quadrupole moment Q (Stone, IAEA, INDC(NDS)-0833, 2021). A site's number counts its element's sites in the structure's order.", "Spin–orbit coupling is left out, which can move the gradients at and beside Hf. In our tests it moved some heavy elements' by next to nothing, and Bi's in Bi₂Se₃ by over half."], "values": {"sites": {"Hf1": {"Vzz_1e21_V_per_m2": -25.1, "asymmetry": 0.08, "isotope": "177Hf", "quadrupole_coupling_size_MHz": 2043, "highest_NQR_line_MHz": 437}, "Hf2": {"Vzz_1e21_V_per_m2": -21.5, "asymmetry": 0.2, "isotope": "177Hf", "quadrupole_coupling_size_MHz": 1755, "highest_NQR_line_MHz": 375}, "Hf3": {"Vzz_1e21_V_per_m2": -28.5, "asymmetry": 0.25, "isotope": "177Hf", "quadrupole_coupling_size_MHz": 2321, "highest_NQR_line_MHz": 494}, "Zn1": {"Vzz_1e21_V_per_m2": 6.94, "asymmetry": 0.05, "isotope": "67Zn", "quadrupole_coupling_size_MHz": 20.5, "highest_NQR_line_MHz": 6.14}, "Zn2": {"Vzz_1e21_V_per_m2": 5.89, "asymmetry": 0.12, "isotope": "67Zn", "quadrupole_coupling_size_MHz": 17.4, "highest_NQR_line_MHz": 5.2}, "Zn3": {"Vzz_1e21_V_per_m2": 4.46, "asymmetry": 0.39, "isotope": "67Zn", "quadrupole_coupling_size_MHz": 13.2, "highest_NQR_line_MHz": 3.84}, "Al": {"Vzz_1e21_V_per_m2": 2.02, "asymmetry": 0.09, "Vzz_axis": "along a", "isotope": "27Al", "quadrupole_coupling_size_MHz": 7.15, "highest_NQR_line_MHz": 2.14}}}, "structure": {"cell": {"a": 3.221, "b": 4.179, "c": 18.361}, "sites": [["Hf", "2a", 0, 0, 0], ["Hf", "2a", 0, 0, 0.4035], ["Hf", "2b", 0, 0.5, 0.1988], ["Zn", "2a", 0, 0, 0.5599], ["Zn", "2a", 0, 0, 0.8425], ["Zn", "2b", 0, 0.5, 0.6326], ["Al", "2b", 0, 0.5, 0.768]], "relaxed_in": "r²SCAN", "starting_structure": "a calculated one from the Alexandria database"}, "ground_state": {"method": "r²SCAN", "program": "dft", "energy_above_hull_meV_per_atom": 36, "magnetic_order": "none"}, "notes_on_the_results": {"notes": ["By Löwdin's projections, Al's p orbital along the axis of Vzz holds 0.84 electrons, and the two across it 1.04 each on average. These counts move charge from anions to cations, so they compare only between sites with like neighbours, and to about 0.03 electron. In our tests an imbalance of under 0.2 electron followed the gradient poorly.", "At Hf1, Hf2, Hf3, Zn1, Zn2 and Zn3, a coarser mesh of k-points may change the gradient by up to a quarter, or by 0.04 × 10²¹ V/m² where it is small."]}, "run_times": {"this_property": ["r²SCAN single point with electric field gradients, 2 runs (7 atoms): 28 s (1,600 k-points) and 39 s (3,125 k-points) on 16 vCPUs (AMD EPYC).", "r²SCAN single point (7 atoms, 675 k-points): 57 s on 4 vCPUs (AMD EPYC).", "Together these used 22 vCPU-minutes."]}}